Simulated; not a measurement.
{"formula": "FePdSi", "space_group": "P4/nmm", "property": "magnetic ground state among collinear orders", "method": {"name": "r²SCAN", "program": "dft", "known_error": "On metals of V to Ni other than oxides and halides in our tests, it told rightly whether a magnet has a net moment or is an antiferromagnet in 82 of 96, made strong magnets' net moments 14% too large on average, and gave moments to 13 of 22 that have no magnetic order. Its competing phases and elements may have used any of our builds. Put on one zero, their energies agreed within 0.13 meV per atom in nine of ten, but about one magnetic run in fifty ended in another state."}, "notes": ["The moments are spins alone, and a site's is that within a sphere whose radius is about 0.4 of its atom's shortest bond.", "Moments that are too large can reverse the polarisation's sign, as they do in iron.", "r²SCAN puts the magnetic metals Cr, Fe and Co too low in energy beside many of their compounds, so one that has been made can seem unstable, most of all where that element is among its competing phases.", "In our tests r²SCAN made most magnetic metals' net moments too large, a few by over half. A weak moment can be several times too large, and even a large one may not be real."], "caution": "Some of these results are doubtful; see the notes after them.", "values": {"magnetic_order": "ferromagnetic", "kind_of_order_is_decided_in_this_method": true, "net_moment_μB_per_formula_unit": 1.94, "magnetisation_T": 0.58, "site_moments_μB": {"Fe": 2.19, "Pd": -0.05, "Si": -0.11}, "spin_polarisation_at_fermi_level_percent": -62, "list_of_orders": [{"order": "parallel spins", "energy_meV_per_magnetic_atom": 0}, {"order": "spins opposed in none of the Fe–Fe pairs at 2.49 Å, none at 3.53 Å and half at 6.27 Å", "energy_meV_per_magnetic_atom": 8.5}, {"order": "spins opposed in none of the Fe–Fe pairs at 2.49 Å, none at 3.53 Å and all at 6.27 Å", "energy_meV_per_magnetic_atom": 17.9}, {"order": "spins opposed in half of the Fe–Fe pairs at 2.49 Å, half at 3.53 Å and none at 6.27 Å", "energy_meV_per_magnetic_atom": 120}, {"order": "spins opposed in all of the Fe–Fe pairs at 2.49 Å, none at 3.53 Å and all at 6.27 Å", "energy_meV_per_magnetic_atom": 354}]}, "structure": {"origin_choice": 2, "cell": {"a": 3.526, "c": 6.272}, "sites": [["Fe", "2a", 0.75, 0.25, 0], ["Pd", "2c", 0.25, 0.25, 0.3655], ["Si", "2c", 0.25, 0.25, 0.7478]], "relaxed_in": "r²SCAN", "starting_structure": "a calculated one from the Alexandria database"}, "ground_state": {"method": "r²SCAN", "program": "dft", "energy_above_hull_meV_per_atom": 85}, "notes_on_the_results": {"notes": ["By their coarse meshes of k-points, the list's energies can be several meV off.", "The polarisation is averaged over about 0.1 eV, and is negative since it favours the minority spin.", "This is the lowest state found from 16 collinear starts. The list's distances and energies, per Fe, are from rougher runs with fewer k-points, on the structure relaxed from parallel spins. With the two compared states relaxed and with the full k-points, the best other state of short period (spins opposed in none of the pairs at 2.49 Å, none at 3.53 Å and all at 6.27 Å) lies 15.8 meV per Fe higher. An order that turns over less often, as with two layers up and two down, or unevenly, as with one spin in four, lies closer to parallel spins, at +8.5 meV per Fe in the rougher runs, but isn't counted as the best other state. The list leaves out further states, from +125 up."]}}